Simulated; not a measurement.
{"formula": "CoNi2Ir", "space_group": "I-4m2", "property": "magnetic moments under pressure", "method": {"name": "r²SCAN, from cells of slightly less and more volume with the shape and atoms relaxed, at 0 K", "program": "dft", "known_error": "In our tests of r²SCAN on three strongly magnetic metals, the net moment's fall with pressure was within 12% of the measured one in two of them, but three times too small in YFe₂, and in 29 crystals whose d ln m/d ln V was 1 or more, another meta-GGA found no magnetic order in half, and typically differed by a factor of two in the rest."}, "notes": ["The values leave out spin–orbit coupling.", "The remaining notes are on the crystal's structure and ground state.", "r²SCAN puts the magnetic metals Cr, Fe and Co too low in energy beside many of their compounds, so one that has been made can seem unstable, most of all where that element is among its competing phases.", "The magnetic orders were compared without spin–orbit coupling, which is strong on Ir, and can change which is lowest.", "r²SCAN can give a metal moments that are too large, or that the real one lacks, and can choose the wrong order."], "structure": {"cell": {"a": 3.671, "c": 6.991}, "sites": [["Co", "2a", 0, 0, 0], ["Ni", "2b", 0, 0, 0.5], ["Ni", "2c", 0, 0.5, 0.25], ["Ir", "2d", 0, 0.5, 0.75]], "relaxed_in": "r²SCAN", "starting_structure": "a calculated one from the Alexandria database"}, "values": {"log_moment_slope_with_log_volume": 0.88, "hydrostatic_bulk_modulus_GPa": 238}, "ground_state": {"method": "r²SCAN", "program": "dft", "energy_above_hull_meV_per_atom": 14, "magnetic_order": "ferromagnetic"}, "notes_on_the_results": {"notes": ["With 2% less and more volume (steps of 0.02 in ln V), and the shape and atoms relaxed, in the same magnetic order, the pressure changes by +4.96 and −4.55 GPa, which is a bulk modulus of 238 GPa. Each 1% of volume changes a by 0.38% and c by 0.24%.", "The integral of the spin density's size, which is 1.28 μB per atom, changes by −1.93% when squeezed and by +1.61% when stretched, so d ln m/d ln V is 0.88. The net moment changes by −0.081 and +0.066 μB per formula unit."]}, "run_times": {"this_property": ["r²SCAN relaxation in a fixed cell, 5 runs (4 atoms, 4,500 k-points, spin-polarised, 1 step): 17 to 45 s each on 16 vCPUs (Intel Xeon), summing to 2.8 min."]}}